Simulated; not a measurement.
{"reaction": "Ga(vinyl)3 → Ga(vinyl)2 + vinyl", "what": "Loss of vinyl from trivinylgallium as a radical, in the gas", "ligands": {"vinyl": "vinyl"}, "about": "Each species is calculated as one uncharged molecule in vacuum, in its lowest form found, whatever its form in a real solid, liquid or vapour. Molecules are chosen to fill series, and some have never been made.", "series": ["Loss of vinyl from M(vinyl)3 as a radical, in the gas", "Loss of X from GaX3 as a radical, in the gas", "Loss of vinyl from Ga(vinyl)Z2 as a radical, in the gas"], "method": {"program": "The DFT code, in Gaussian basis sets, with all electrons and scalar relativity (X2C).", "structures": "Shapes, conformers and spins were searched with the learned potential OrbMol-v2. The lowest few of each spin were then relaxed in PBE0-D3(BJ), which also gave the harmonic vibrations. That used x2c-TZVPPall on C and H, and the energies' basis on other atoms.", "energies": "Single points on those structures, each with a search for lower electronic states, in x2c-TZVPPall (quadruple zeta from K on) with added diffuse functions, and with no counterpoise correction. Open shells are unrestricted, and so is a singlet where that lowers it. Each species has the spin that is lowest in ωB97M-V, which is the main method. ωB97M(2) is a double hybrid.", "CCSD(T)": "On restricted Hartree–Fock orbitals, in x2c-TZVPPall, plus MP2's change on going to x2c-QZVPPall with added diffuse functions. Hf to Hg instead have cc-pwCVTZ-PP and cc-pwCVQZ-PP, with core potentials. The valence is correlated, with any shells just under it, and the rest is frozen. It isn't extrapolated to a complete basis.", "thermal_terms": "An ideal gas at 1 bar, of rigid rotors with PBE0-D3(BJ)'s unscaled harmonic vibrations. The entropy of modes under about 100 cm⁻¹ is damped by Grimme's formula. Only one conformer counts, so entropies and free energies of floppy molecules are rough. All the methods share these terms, and the spin–orbit shift.", "charges_and_bond_orders": "Intrinsic charges and spin populations come from the DFT code's own form of intrinsic atomic orbitals, and bond orders are Wiberg–Mayer indices in similar orbitals.", "spin_orbit_coupling": "Only degenerate radicals' first-order lowering is counted, from their PBE0 orbitals, or for a free atom from the DFT code's built-in PBE atom."}, "check_against_measurements": "This reaction counts as unchecked, as the check had too few cases like it. On 36 measured main-group bond enthalpies (nearly all to H, halogens or alkyls, and none of them to Ga or In), ωB97M-V is off by a mean of 10 kJ/mol (3.1%), and passes the marks that were set beforehand.", "check_of_the_search": "Of 139 random reactions that were searched again, with 2.5 times the effort and other random starts, 0 of 263 species and 2 of 32 saddles came out over 4 kJ/mol lower. The largest fall in a barrier was 41 kJ/mol (13%). The reaction enthalpies moved by a mean of 0.1 kJ/mol (0.04%). That leaves out 1 whose repeat hadn't ended.", "products_less_reactants": {"enthalpy_at_298_K_kJ_per_mol": {"ωB97M-V": 358.6, "PBE0-D3(BJ)": 345.5, "r²SCAN-D4": 331.1, "ωB97M(2)": 363.8, "CCSD(T)": 362.3}, "agreement": "The 5 values agree on its sign. They span 33 kJ/mol, or 9% of ωB97M-V's.", "its_parts_kJ_per_mol": {"ωB97M-V electronic energy": 372.8, "spin–orbit shift": 0.0, "PBE0-D3(BJ) zero-point energy": -17.1, "heating to 298 K": 2.8}, "PBE0-D3(BJ)_entropy_at_298_K_J_per_mol_K": 182, "ωB97M-V_Gibbs_energy_at_1_bar_kJ_per_mol": {"298 K": 304, "500 K": 267, "700 K": 229}, "D3(BJ)_dispersion's_part_of_PBE0's_value_kJ_per_mol": 8.9}, "the_broken_bond_in_PBE0-D3(BJ)": {"ligand": "vinyl", "distances_Å": {"Ga–C": 1.943}, "bond_order": 0.89, "relaxed_force_constant_N_per_m": 248, "ligand's_intrinsic_charge_e": -0.27, "ligand's_Bader_charge_e": -0.45, "electronic_energy_to_part_the_unrelaxed_fragments_kJ_per_mol": 383, "their_relaxation_afterwards_kJ_per_mol": {"the rest": -2, "the ligand": -22}}, "ceilings_on_the_rate": {"method": "A rough ceiling, as no path was searched: the equilibrium constant, times the rate at which the two products would rejoin if every collision of hard spheres 5 Å across did so, and at most kT/h. A barrier to rejoining, a change of spin or the need to line up makes the real rate lower, perhaps by powers of ten. It's the forward rate alone, in the high-pressure limit, so a small molecule at a reactor's pressure can be far slower, and a surface far faster. The rates aren't checked against measurements, and an error of 10 kJ/mol changes one 8-fold at 300 °C. The methods share their entropies, whose error can be tenfold too, and isn't in the spread.", "200 °C": {"log10_of_the_rate_per_s": {"ωB97M-V": -20.1, "PBE0-D3(BJ)": -18.6, "r²SCAN-D4": -17.0, "ωB97M(2)": -20.6, "CCSD(T)": -20.5}, "spread_across_methods_in_powers_of_ten": 3.6, "in_ωB97M-V": {"set_by": "the products' parting", "ΔH_kJ_per_mol": 358, "log10_of_the_prefactor_of_exp(−ΔH/RT)_per_s": 19.4}}, "300 °C": {"log10_of_the_rate_per_s": {"ωB97M-V": -13.2, "PBE0-D3(BJ)": -12.0, "r²SCAN-D4": -10.7, "ωB97M(2)": -13.6, "CCSD(T)": -13.5}, "spread_across_methods_in_powers_of_ten": 3.0, "in_ωB97M-V": {"set_by": "the products' parting", "ΔH_kJ_per_mol": 357, "log10_of_the_prefactor_of_exp(−ΔH/RT)_per_s": 19.4}}, "400 °C": {"log10_of_the_rate_per_s": {"ωB97M-V": -8.3, "PBE0-D3(BJ)": -7.3, "r²SCAN-D4": -6.2, "ωB97M(2)": -8.7, "CCSD(T)": -8.6}, "spread_across_methods_in_powers_of_ten": 2.5, "in_ωB97M-V": {"set_by": "the products' parting", "ΔH_kJ_per_mol": 356, "log10_of_the_prefactor_of_exp(−ΔH/RT)_per_s": 19.3}}}, "species": [{"species": "Ga(vinyl)3", "name": "trivinylgallium", "formula": "C6H9Ga", "spin": "singlet", "starts_relaxed": {"by the learned potential": 48, "by DFT, until clearly higher": 2}, "in_PBE0-D3(BJ)": {"bonds_to_the_centre": [{"ligand": "vinyl", "count": 3, "distances_Å": {"Ga–C": 1.943}, "bond_order": 0.89, "relaxed_force_constant_N_per_m": 248, "ligand's_intrinsic_charge_e": -0.27}], "angles_degrees": {"C–Ga–C": [120]}, "centre's_charge_e": {"intrinsic": 0.82, "Bader": 1.34}, "dipole_moment_D": 0.0, "highest_filled_level_eV": -7.68, "orbital_gap_eV": 6.05, "zero_point_energy_kJ_per_mol": 330.1, "entropy_at_298_K_J_per_mol_K": 404, "strongest_harmonic_infrared_bands_[cm⁻¹,km/mol]": [[503, 70], [596, 137], [1010, 121], [3111, 86], [3192, 58]], "atoms_Å": "Ga 0.000 0.000 0.000; C -0.285 2.621 1.140; C 0.390 1.886 0.257; H -1.081 2.201 1.748; H -0.081 3.677 1.302; H 1.170 2.388 -0.313; C -1.696 -2.143 0.885; C -1.402 -0.852 1.040; H -1.167 -2.771 0.174; H -2.478 -2.639 1.455; H -1.983 -0.297 1.774; C 1.976 -0.477 -2.030; C 1.011 -1.033 -1.298; H 2.553 -1.036 -2.763; H 2.239 0.573 -1.932; H 0.813 -2.091 -1.461"}}, {"species": "Ga(vinyl)2", "name": "divinylgallium", "formula": "C4H6Ga", "spin": "doublet", "⟨S²⟩_in_ωB97M-V": 0.752, "starts_relaxed": {"by the learned potential": 36, "by DFT, until clearly higher": 3}, "in_PBE0-D3(BJ)": {"bonds_to_the_centre": [{"ligand": "vinyl", "count": 2, "distances_Å": {"Ga–C": 1.966}, "bond_order": 0.92, "relaxed_force_constant_N_per_m": 215, "ligand's_intrinsic_charge_e": -0.26}], "angles_degrees": {"C–Ga–C": [121]}, "centre's_charge_e": {"intrinsic": 0.51, "Bader": 0.84}, "centre's_intrinsic_spin_population": 0.8, "dipole_moment_D": 0.55, "highest_filled_level_eV": -5.2, "orbital_gap_eV": 3.08, "zero_point_energy_kJ_per_mol": 216.8, "entropy_at_298_K_J_per_mol_K": 352, "strongest_harmonic_infrared_bands_[cm⁻¹,km/mol]": [[550, 94], [1010, 57], [1041, 34], [3100, 31], [3119, 65]], "atoms_Å": "Ga 0.000 0.000 0.000; C 2.538 -1.360 0.406; C 1.947 -0.185 0.199; H 3.616 -1.460 0.517; H 1.968 -2.282 0.474; H 2.579 0.702 0.138; C -2.144 1.914 -0.445; C -0.829 1.756 -0.304; H -2.601 2.886 -0.614; H -2.829 1.072 -0.395; H -0.198 2.644 -0.363"}}, {"species": "vinyl", "name": "vinyl radical", "formula": "C2H3", "smiles": "[CH]=C", "spin": "doublet", "⟨S²⟩_in_ωB97M-V": 0.762}], "run_times": ["search over shapes, conformers and spins, with the learned potential OrbMol-v2, 3 runs (5 to 16 atoms): 14 to 163 s each on 4 vCPUs (AMD EPYC).", "PBE0-D3(BJ) relaxations and vibrations, in the DFT code (16 atoms): 172 s on 8 vCPUs (AMD EPYC).", "single points in four functionals, with PBE0's charges and bond orders, in the DFT code (16 atoms): 103 s on 8 vCPUs (AMD EPYC).", "PBE0-D3(BJ) relaxations and vibrations, in the DFT code, 2 runs (5 to 11 atoms): 19 to 374 s each on 4 vCPUs (AMD EPYC).", "single points in four functionals, with PBE0's charges and bond orders, in the DFT code, 2 runs (5 to 11 atoms): 16 to 108 s each on 4 vCPUs (AMD EPYC).", "CCSD(T) in a triple-zeta basis, and MP2 in a quadruple-zeta one, in the DFT code, 2 runs (11 to 16 atoms): 175 to 184 s each on 16 vCPUs (AMD EPYC).", "CCSD(T) in a triple-zeta basis, and MP2 in a quadruple-zeta one, in the DFT code (5 atoms): 8 s on 4 vCPUs (AMD EPYC).", "PBE0-D3(BJ) single points of the two unrelaxed fragments, in the DFT code (11 atoms): 12 s on 4 vCPUs (AMD EPYC)."]}